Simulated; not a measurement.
{"formula": "Li4MgSeO6", "space_group": "C2", "property": "Bader charges", "method": {"name": "r²SCAN, with Bader's analysis of the density", "program": "our DFT code", "known_error": "In our tests on over 100 crystals, our DFT code's and VASP's mean charges of an element differed by 0.01 e in the median, and by about 0.3 e at most, in perchlorates, where our DFT code's match a calculation with all the electrons."}, "notes": ["A Bader charge is not an oxidation state: in a salt it's usually smaller, and in an alloy it also counts how the atoms share the space.", "Our own script averages the atoms' charges, and gives any maximum of the density on a bond between two like atoms of a non-metal or metalloid to those atoms.", "The remaining notes are on the crystal's structure and ground state.", "The gap in r²SCAN is typically 20 to 30% too narrow, by our tests."], "structure": {"cell": {"a": 5.032, "b": 8.714, "c": 5.015, "beta": 109.86}, "sites": [["Li", "2a", 0, 0, 0], ["Li", "2a", 0, 0.3129, 0], ["Li", "2a", 0, 0.6689, 0], ["Li", "2b", 0, 0.8288, 0.5], ["Mg", "2b", 0, 0.4943, 0.5], ["Se", "2b", 0, 0.1612, 0.5], ["O", "4c", 0.2167, 0.3108, 0.7264], ["O", "4c", 0.2222, 0.1591, 0.2837], ["O", "4c", 0.2258, 0.0164, 0.7261]], "relaxed_in": "r²SCAN", "starting_structure": "a calculated one from the Open Quantum Materials Database"}, "values": {"mean_charges_e": {"Li": 0.9, "Mg": 1.75, "Se": 2.85, "O": -1.37}, "mean_basin_volumes_Å3": {"Li": 2.9, "Mg": 4.4, "Se": 6.3, "O": 13.5}}, "ground_state": {"method": "r²SCAN", "program": "our DFT code", "energy_above_hull_meV_per_atom": 0, "magnetic_order": "none"}, "run_times": {"this_property": ["Our DFT code, r²SCAN single point with Bader charges (12 atoms, 448 k-points): 21 s on 4 vCPUs (AMD EPYC)."]}}